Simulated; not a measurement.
{"formula": "VMo2S4", "space_group": "C2/c", "property": "refractive index and optical absorption", "method": {"name": "r²SCAN by independent particles, moved to HSE06's gap, without excitons, local fields, phonons or spin–orbit coupling", "program": "dft", "known_error": "We have no test on magnets, and in our tests on 54 other crystals with direct gaps over 1.2 eV, it missed the refractive index measured below the gap by 3% on average."}, "notes": ["HSE06 can open a false gap in a magnetic chalcogenide, pnictide or intermetallic compound of V, Cr, Fe, Co or Ni that is really a metal, or make a real gap far too wide: in one of our tests three times the measured one.", "The onsets share the error of HSE06's gap. In our tests on 44 magnetic insulators of 3d metals, HSE06 missed the measured gap, mostly an edge of absorption, by 0.7 eV on average, and was usually too wide.", "The remaining notes are on the crystal's structure and ground state.", "r²SCAN can choose the wrong magnetic order, or give one to a crystal that really has none."], "caution": "Some of these results are doubtful; see the notes after them.", "structure": {"cell": {"a": 11.954, "b": 6.509, "c": 13.091, "beta": 114.19}, "sites": [["V", "8f", 0.243, 0.1246, 0.2489], ["Mo", "8f", 0.0899, 0.1494, 0.9933], ["Mo", "8f", 0.0972, 0.4001, 0.4945], ["S", "8f", 0.0155, 0.1283, 0.1338], ["S", "8f", 0.0349, 0.3795, 0.6458], ["S", "8f", 0.2349, 0.1326, 0.8872], ["S", "8f", 0.2461, 0.3793, 0.3937]], "relaxed_in": "r²SCAN", "starting_structure": "a calculated one from the Open Quantum Materials Database"}, "values": {"refractive_index_at_long_wavelengths": 3.89, "electronic_permittivity": 15.1, "refractive_index_at_589_nm": 4.32, "refractive_index_at_589_nm_by_polarisation": {"at 7° from c": 4.01, "nearly perpendicular to the bc plane": 4.39, "along b": 4.56}, "birefringence_at_long_wavelengths": 0.603, "birefringence_at_589_nm": 0.551, "abbe_number": null, "onset_of_direct_absorption_at_1_per_μm_eV": 1.21, "onset_above_band_gap_eV": 0.09, "onset_of_direct_absorption_at_10_per_μm_eV": 1.48, "direct_absorption_at_589_nm_per_μm": 28, "efficiency_of_an_ideal_solar_cell_0.5_μm_thick_by_direct_absorption_percent": 30.8}, "ground_state": {"method": "r²SCAN", "program": "dft", "energy_above_hull_meV_per_atom": 8, "magnetic_order": "antiferromagnetic"}, "notes_on_the_results": {"notes": ["Every transition is moved up by 0.80 eV, which makes the least direct gap 1.12 eV, as in HSE06. That is also its band gap.", "The transition across r²SCAN's least direct gap is weak: its Kane energy 2|p|²/m is 0.01 eV, as a mean over polarisations. The first transition at that point whose mean Kane energy is 1 eV or more lies 1.68 eV higher.", "Some polarisation reaches 1 per μm at 1.15 eV, and at 1.30 eV all of them do, a spread of 0.15 eV. The first polarisation lies nearly perpendicular to the ab plane and the last at 27° from a, 68° apart.", "Up to 8 eV, the mean ε₂, smoothed by 0.1 eV, has peaks of 16 at 2.9 eV and 12 at 5.8 eV.", "Light of 589 nm lies above the direct gap, so the index there is the real part of a complex one, which we haven't tested and which can change fast with the wavelength. The mean index doesn't rise from 656 nm to 486, where it is 4.55 and 4.23, so it has no Abbe number.", "Sunlight (AM1.5G) offers 43.8 mA/cm² above the band gap of 1.12 eV, of which a film 500 nm thick on a mirror, with no reflection at its front, absorbs 40.5. With only the radiative loss of a perfect absorber with that gap, a film's efficiency would be 30.8%. That is as uncertain as the absorption near the edge.", "The shift exceeds the gap that it corrects, so the strength of the absorption near the edge is uncertain. Where that absorption is strong, the index is uncertain too, even at long wavelengths. In a magnet one shift for all transitions is crude, and those within an ion's own shell, which colour many such crystals, are missing.", "The remaining notes are on the crystal's structure and ground state.", "Without a U, the gap in r²SCAN of a compound with moments on an open d shell can be several times too narrow."]}, "run_times": {"this_property": ["HSE06 single point with band energies (56 atoms, 9 k-points, bands at 3 k-points, spin-polarised): 4.0 min on 32 vCPUs (Intel Xeon).", "r²SCAN single point with independent-particle optics (56 atoms, 50 k-points, 567 bands, k·p interpolation between the k-points, spin-polarised): 5.1 min on 16 vCPUs (AMD EPYC).", "r²SCAN single point with independent-particle optics (56 atoms, 50 k-points, 1 k-point for the optics, 185 empty bands, spin-polarised): 4.5 min on 16 vCPUs (AMD EPYC).", "Together these used 4.7 vCPU-hours."]}}